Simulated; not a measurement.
{"formula": "RbMgAsCl6", "space_group": "P312", "property": "effective masses", "method": {"name": "r²SCAN+rVV10 without spin–orbit coupling or phonons, as the bare bands' conductivity masses, averaged over each edge's carriers at 300 K", "program": "The DFT code and BoltzTraP2 26.3.1", "known_error": "We have no test on bands as narrow as its holes', whose masses depend strongly on the functional, and whose real carriers often hop as small polarons, while in our tests the electrons' masses of 12 semiconductors were 8% off HSE06's."}, "notes": ["A carrier's mass is the harmonic mean over directions.", "The distance to the next band is the least at one k-point, among the states within 0.1 eV of the edge.", "Coordinates of k are in the reciprocal axes of the conventional cell.", "The remaining notes are on the crystal's structure and ground state.", "The gap of a halide in r²SCAN+rVV10 is typically 25 to 35% too narrow, by our tests."], "structure": {"cell": {"a": 6.46, "c": 7.24}, "sites": [["Rb", "1a", 0, 0, 0], ["Mg", "1d", "1/3", "2/3", 0.5], ["As", "1f", "2/3", "1/3", 0.5], ["Cl", "6l", 0.0008, 0.369, 0.6978]], "relaxed_in": "r²SCAN+rVV10", "starting_structure": "a calculated one from the Alexandria database"}, "values": {"electron_mass_mₑ": 1.9, "electron_masses_by_direction_mₑ": {"in the ab plane": 2.1, "along c": 1.6}, "electron_density_of_states_mass_mₑ": 2.9, "effective_density_of_conduction_states_at_300_K_per_cm3": 1.2e+20, "conduction_bottom_at": "near k = (0.33, 0.33, 0.26)", "distance_to_the_next_conduction_band_eV": 0.23, "hole_mass_mₑ": 23, "hole_masses_by_direction_mₑ": {"in the ab plane": 20, "along c": 37}, "hole_density_of_states_mass_mₑ": 26, "effective_density_of_valence_states_at_300_K_per_cm3": 3.4e+21, "valence_top_at": "near k = (0.29, 0.05, 0.5)", "distance_to_the_next_valence_band_eV": 0.89}, "ground_state": {"method": "r²SCAN+rVV10", "program": "dft", "energy_above_hull_meV_per_atom": 60, "magnetic_order": "none"}, "run_times": {"this_property": ["r²SCAN+rVV10 single point with band energies, 2 runs (9 atoms, 4×4×4 k-mesh): 9 s (bands at 2 k-points) and 15 s (bands at 40 k-points) on 4 vCPUs (Intel Xeon).", "r²SCAN+rVV10 single point with band energies, 3 runs (9 atoms, 4×4×4 k-mesh): from 10 s (bands at 236 k-points) to 22 s (bands at 320 k-points) on 16 vCPUs (Intel Xeon), summing to 45 s.", "BoltzTraP2, band interpolation and Boltzmann transport (9 atoms, 4 bands, 240 irreducible k-points): 3 s on 4 vCPUs (AMD EPYC).", "Together these used 14 vCPU-minutes."]}}